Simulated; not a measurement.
{"formula": "Au2BiSb3", "space_group": "R-3", "property": "band gap", "method": {"name": "HSE06, without phonons or spin–orbit coupling, but for the values that name the coupling", "program": "dft", "known_error": "In our tests HSE06 closed several narrow gaps, of up to 0.3 eV, and an optical one of 0.75 eV. A zero can also be false where the real crystal has a lower symmetry."}, "structure": {"cell": {"a": 9.662, "c": 11.452}, "sites": [["Au", "3a", 0, 0, 0], ["Au", "9e", 0.5, 0, 0], ["Bi", "6c", 0, 0, 0.3689], ["Sb", "18f", 0.0034, 0.2527, 0.8759]], "relaxed_in": "r²SCAN+rVV10", "starting_structure": "a calculated one, made by putting other elements into a structure from the Materials Project or the Crystallography Open Database and relaxing it with the learned potential PET-OMat"}, "values": {"band_gap_eV": 0.0, "band_gap_with_spin_orbit_eV": 0.0}, "ground_state": {"method": "r²SCAN+rVV10", "program": "dft", "energy_above_hull_meV_per_atom": 9, "band_gap_eV": 0.0, "band_gap_with_spin_orbit_eV": 0.0, "magnetic_order": "none"}, "notes_on_the_results": {"notes": ["When HSE06 is made self-consistent with spin–orbit coupling, there is still no gap."]}, "run_times": {"this_property": ["HSE06 single point with band energies (12 atoms, 54 k-points, bands at 9 k-points): 46 s on 16 vCPUs (AMD EPYC).", "r²SCAN+SOC single point with band energies (12 atoms, 108 k-points, with a search for the band edges over many further k-points): 4 s on one H100 GPU.", "HSE06+SOC single point with band energies (12 atoms, 54 k-points, bands at 4 k-points): 5.3 min on 16 vCPUs (Intel Xeon).", "r²SCAN single point, 2 runs (12 atoms): 4 s (32 k-points) and 20 s (275 k-points) on 4 vCPUs.", "r²SCAN single point with band energies (12 atoms, 160 k-points, bands at 136 k-points): 25 s on 4 vCPUs (AMD EPYC 9R45).", "Together these used 1.7 vCPU-hours and 4 s of an H100."]}}